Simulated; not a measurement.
{"formula": "TaMo2O6", "space_group": "P4_2nm", "property": "shifts of the vibrations at Γ with pressure", "method": {"name": "harmonic modes at Γ, from force constants by displacements in r²SCAN+U, in cells with 2% less and more volume, with the shape and atoms relaxed, in the same magnetic order", "program": "The DFT code, with our own scripts for the modes and their slopes", "known_error": "We haven't tested a magnet's slopes against measurement, but in 14 insulators without moments, half of 62 measured slopes, all under 10 cm⁻¹ per GPa, were met within 0.4."}, "notes": ["A Grüneisen parameter is −d ln ν/d ln V, and a slope is that times the frequency over the bulk modulus, both at zero pressure and 0 K.", "A line whose frequency is imaginary or zero is given no shift.", "In our tests, two codes' Grüneisen parameters differed by up to 0.15 for lines above 170 cm⁻¹, and mostly by up to 0.4 for those from 90 to 150, and none under 90 was compared. For a line near 90 cm⁻¹ that pressure softens fast, they were −5.9 and −4.4.", "Polar modes are taken at their transverse frequencies.", "A negative frequency is an imaginary one.", "The values leave out spin–orbit coupling.", "The remaining notes are on the crystal's structure and ground state.", "The gap in r²SCAN+U may be too narrow, but a U on Mo or W can also open a gap in a crystal that is really a metal.", "r²SCAN+U can choose the wrong magnetic order, or give one to a crystal that really has none.", "With a U, an order of the d orbitals can distort a crystal far more than it really does."], "caution": "Some of these results are doubtful; see the notes after them.", "structure": {"cell": {"a": 4.763, "c": 9.396}, "sites": [["Ta", "2a", 0, 0, 0], ["Mo", "2a", 0, 0, 0.3331], ["Mo", "2a", 0, 0, 0.664], ["O", "4c", 0.1898, 0.1898, 0.1588], ["O", "4c", 0.2012, 0.2012, 0.8394], ["O", "4c", 0.2064, 0.2064, 0.4931]], "relaxed_in": "r²SCAN+U (U = 2.7 eV on Mo)", "starting_structure": "a calculated one from the Alexandria database"}, "values": {"highest_mode_slope_cm-1_per_GPa": null, "highest_mode_gruneisen_parameter": null, "least_gruneisen_parameter_of_modes_from_50_cm-1": null, "modes": [{"frequency_cm-1": -209, "symmetry": "E", "allowed_in": "Raman and infrared", "gruneisen_parameter": null, "slope_cm-1_per_GPa": null, "kinetic_energy_and_motion": "O 76%"}, {"frequency_cm-1": 93, "symmetry": "E", "allowed_in": "Raman and infrared", "gruneisen_parameter": null, "slope_cm-1_per_GPa": null, "kinetic_energy_and_motion": "Ta 69%, Mo 25%"}, {"frequency_cm-1": 136, "symmetry": "B1", "allowed_in": "Raman", "gruneisen_parameter": null, "slope_cm-1_per_GPa": null, "kinetic_energy_and_motion": "O 100%"}, {"frequency_cm-1": 150, "symmetry": "B2", "allowed_in": "Raman", "gruneisen_parameter": null, "slope_cm-1_per_GPa": null, "kinetic_energy_and_motion": "Ta 63%, Mo 32%"}, {"frequency_cm-1": 168, "symmetry": "E", "allowed_in": "Raman and infrared", "gruneisen_parameter": null, "slope_cm-1_per_GPa": null, "kinetic_energy_and_motion": "Mo 73%, O 18%"}, {"frequency_cm-1": 215, "symmetry": "E", "allowed_in": "Raman and infrared", "gruneisen_parameter": null, "slope_cm-1_per_GPa": null, "kinetic_energy_and_motion": "Mo 42%, Ta 35%, O 23%"}, {"frequency_cm-1": 215, "symmetry": "B2", "allowed_in": "Raman", "gruneisen_parameter": null, "slope_cm-1_per_GPa": null, "kinetic_energy_and_motion": "Mo 57%, Ta 28%"}, {"frequency_cm-1": 224, "symmetry": "A1", "allowed_in": "Raman and infrared", "gruneisen_parameter": null, "slope_cm-1_per_GPa": null, "kinetic_energy_and_motion": "Ta 57%, Mo 28%, O 15%"}, {"frequency_cm-1": 235, "symmetry": "A2", "allowed_in": "neither Raman nor infrared", "gruneisen_parameter": null, "slope_cm-1_per_GPa": null, "kinetic_energy_and_motion": "O 100%"}, {"frequency_cm-1": 241, "symmetry": "E", "allowed_in": "Raman and infrared", "gruneisen_parameter": null, "slope_cm-1_per_GPa": null, "kinetic_energy_and_motion": "Mo 76%, O 19%"}, {"frequency_cm-1": 244, "symmetry": "A2", "allowed_in": "neither Raman nor infrared", "gruneisen_parameter": null, "slope_cm-1_per_GPa": null, "kinetic_energy_and_motion": "O 100%"}, {"frequency_cm-1": 252, "symmetry": "B2", "allowed_in": "Raman", "gruneisen_parameter": null, "slope_cm-1_per_GPa": null, "kinetic_energy_and_motion": "Mo 85%"}, {"frequency_cm-1": 263, "symmetry": "E", "allowed_in": "Raman and infrared", "gruneisen_parameter": null, "slope_cm-1_per_GPa": null, "kinetic_energy_and_motion": "O 78%"}, {"frequency_cm-1": 275, "symmetry": "A1", "allowed_in": "Raman and infrared", "gruneisen_parameter": null, "slope_cm-1_per_GPa": null, "kinetic_energy_and_motion": "Mo 93%"}, {"frequency_cm-1": 284, "symmetry": "E", "allowed_in": "Raman and infrared", "gruneisen_parameter": null, "slope_cm-1_per_GPa": null, "kinetic_energy_and_motion": "Mo 69%, Ta 17%"}, {"frequency_cm-1": 303, "symmetry": "E", "allowed_in": "Raman and infrared", "gruneisen_parameter": null, "slope_cm-1_per_GPa": null, "kinetic_energy_and_motion": "O 94%"}, {"frequency_cm-1": 317, "symmetry": "B1", "allowed_in": "Raman", "gruneisen_parameter": null, "slope_cm-1_per_GPa": null, "kinetic_energy_and_motion": "O 100%"}, {"frequency_cm-1": 348, "symmetry": "E", "allowed_in": "Raman and infrared", "gruneisen_parameter": null, "slope_cm-1_per_GPa": null, "kinetic_energy_and_motion": "O 77%, Mo 20%"}, {"frequency_cm-1": 383, "symmetry": "B1", "allowed_in": "Raman", "gruneisen_parameter": null, "slope_cm-1_per_GPa": null, "kinetic_energy_and_motion": "O 100%"}, {"frequency_cm-1": 388, "symmetry": "A1", "allowed_in": "Raman and infrared", "gruneisen_parameter": null, "slope_cm-1_per_GPa": null, "kinetic_energy_and_motion": "O 64%, Mo 36%; stretches Mo–O"}, {"frequency_cm-1": 392, "symmetry": "A2", "allowed_in": "neither Raman nor infrared", "gruneisen_parameter": null, "slope_cm-1_per_GPa": null, "kinetic_energy_and_motion": "O 100%"}, {"frequency_cm-1": 425, "symmetry": "E", "allowed_in": "Raman and infrared", "gruneisen_parameter": null, "slope_cm-1_per_GPa": null, "kinetic_energy_and_motion": "O 95%; stretches Ta–O and Mo–O"}, {"frequency_cm-1": 434, "symmetry": "E", "allowed_in": "Raman and infrared", "gruneisen_parameter": null, "slope_cm-1_per_GPa": null, "kinetic_energy_and_motion": "O 94%; stretches Mo–O"}, {"frequency_cm-1": 443, "symmetry": "B2", "allowed_in": "Raman", "gruneisen_parameter": null, "slope_cm-1_per_GPa": null, "kinetic_energy_and_motion": "O 92%; stretches Mo–O"}, {"frequency_cm-1": 485, "symmetry": "A1", "allowed_in": "Raman and infrared", "gruneisen_parameter": null, "slope_cm-1_per_GPa": null, "kinetic_energy_and_motion": "O 99%; stretches Mo–O"}, {"frequency_cm-1": 492, "symmetry": "E", "allowed_in": "Raman and infrared", "gruneisen_parameter": null, "slope_cm-1_per_GPa": null, "kinetic_energy_and_motion": "O 93%; stretches Mo–O"}, {"frequency_cm-1": 522, "symmetry": "A1", "allowed_in": "Raman and infrared", "gruneisen_parameter": null, "slope_cm-1_per_GPa": null, "kinetic_energy_and_motion": "O 99%; stretches Mo–O"}, {"frequency_cm-1": 537, "symmetry": "E", "allowed_in": "Raman and infrared", "gruneisen_parameter": null, "slope_cm-1_per_GPa": null, "kinetic_energy_and_motion": "O 96%; stretches Mo–O and Ta–O"}, {"frequency_cm-1": 552, "symmetry": "B2", "allowed_in": "Raman", "gruneisen_parameter": null, "slope_cm-1_per_GPa": null, "kinetic_energy_and_motion": "O 93%; stretches Mo–O"}, {"frequency_cm-1": 581, "symmetry": "B2", "allowed_in": "Raman", "gruneisen_parameter": null, "slope_cm-1_per_GPa": null, "kinetic_energy_and_motion": "O 97%; stretches Mo–O and Ta–O"}, {"frequency_cm-1": 583, "symmetry": "E", "allowed_in": "Raman and infrared", "gruneisen_parameter": null, "slope_cm-1_per_GPa": null, "kinetic_energy_and_motion": "O 96%; stretches Mo–O and Ta–O"}, {"frequency_cm-1": 613, "symmetry": "B2", "allowed_in": "Raman", "gruneisen_parameter": null, "slope_cm-1_per_GPa": null, "kinetic_energy_and_motion": "O 94%; stretches Mo–O"}, {"frequency_cm-1": 616, "symmetry": "A1", "allowed_in": "Raman and infrared", "gruneisen_parameter": null, "slope_cm-1_per_GPa": null, "kinetic_energy_and_motion": "O 100%; stretches Mo–O"}, {"frequency_cm-1": 672, "symmetry": "A1", "allowed_in": "Raman and infrared", "gruneisen_parameter": null, "slope_cm-1_per_GPa": null, "kinetic_energy_and_motion": "O 99%; stretches Mo–O"}, {"frequency_cm-1": 713, "symmetry": "B2", "allowed_in": "Raman", "gruneisen_parameter": null, "slope_cm-1_per_GPa": null, "kinetic_energy_and_motion": "O 93%; stretches Ta–O and Mo–O"}, {"frequency_cm-1": 797, "symmetry": "A1", "allowed_in": "Raman and infrared", "gruneisen_parameter": null, "slope_cm-1_per_GPa": null, "kinetic_energy_and_motion": "O 100%; stretches Ta–O and Mo–O"}, {"frequency_cm-1": 808, "symmetry": "B2", "allowed_in": "Raman", "gruneisen_parameter": null, "slope_cm-1_per_GPa": null, "kinetic_energy_and_motion": "O 98%; stretches Ta–O and Mo–O"}], "bulk_modulus_GPa": 237, "percent_change_of_axes_for_1_percent_of_volume": {"a": 0.37, "c": 0.25}}, "ground_state": {"method": "r²SCAN+U", "program": "dft", "energy_above_hull_meV_per_atom": 16, "magnetic_order": "antiferromagnetic"}, "notes_on_the_results": {"notes": ["Those differ slightly, which adds to the error of any difference between the runs, and can by itself fail a check.", "An imaginary frequency means that in r²SCAN+U the crystal would distort along that vibration. Moving the atoms along the vibration at 209i cm⁻¹ would lower the space group to Cm or Pc, or further, depending on how its components are combined.", "No shift counts as a value, since the structure is unstable as calculated.", "Its harmonic spectrum, by frozen waves, has a mode of 207i cm⁻¹ at Γ, so the crystal may distort at 0 K, and all of this is for the undistorted structure.", "The remaining notes are on the crystal's structure and ground state.", "The crystal's relaxation began in space group P4_2/mnm with 18 atoms in the primitive cell, and didn't keep that symmetry.", "A U works against bonds between atoms of Mo or W, and favours moments in their place. In this crystal, atoms of Mo or W have moments, and their polyhedra share edges or faces. Not all such neighbours really bond. But if these do, their moments, their couplings and the gap may be false, and a form with shorter bonds may be more stable. An oxide may also seem much more stable than it is: of 36 with such moments, the U lowered the energy above the hull in 28, and by over 100 meV per atom in 11."]}, "run_times": {"this_property": ["r²SCAN+U relaxation in a fixed cell, 5 runs (18 atoms, 192 k-points, spin-polarised): from 19 s (1 step) to 72 s (7 steps) on 16 vCPUs (AMD EPYC), summing to 3.7 min.", "r²SCAN+U finite-difference Γ-point phonons with their ground state (18 atoms, 100 k-points, spin-polarised): 16 min on 16 vCPUs (AMD EPYC).", "r²SCAN+U finite-difference Γ-point phonons with their ground state, 2 runs (18 atoms, 100 k-points, spin-polarised): 10 to 11 min each on 16 vCPUs (AMD EPYC).", "Together these used 11 vCPU-hours."]}}